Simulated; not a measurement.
{"formula": "SrCu(TeO3)2", "space_group": "C2/c", "property": "phonon spectrum", "method": {"name": "harmonic phonons by finite displacements in r²SCAN", "program": "The DFT code for the forces and phonopy 4.13 for the interpolation, with our own scripts for the force constants and sums", "known_error": "In our tests of r²SCAN on magnetic insulators, mostly with a U, the highest optical frequency at Γ, without any longitudinal shift, was typically 1% from the measured one and at worst 35% (17 crystals), and the entropy, which lacks the spins' part, up to 22% too low (4)."}, "notes": ["The force constants are from frozen waves at 8 distinct wavevectors, on a superlattice that is at least 9 Å across.", "Its magnetic state has less symmetry than its space group, as has any distortion that comes with it, which can split modes, and where it makes two kinds of one named point, the softer is listed.", "The LO–TO splitting is from Born charges and ε∞ found by perturbation theory with PBEsol+U, on the crystal as relaxed in PBEsol+U, with a U of 7 eV on Cu, so the longitudinal modes and the highest frequency are less sure than the rest.", "The optical frequencies at Γ are without the shift of the longitudinal modes.", "On a superlattice under 10 Å across the displacements may be off by 5% or more, since it has few of the long waves on which they rest.", "The sums over the modes are given whether or not the crystal survives to each temperature, and leave out anharmonicity, thermal expansion and the spins' part.", "An instability between the calculated wavevectors could be missed, as could a weak one to a uniform strain.", "The Debye temperature is that of a Debye spectrum with the same mean frequency, and can lie far from the usual one, which rests on the sound waves.", "The dispersion's lines are in the reciprocal axes of the conventional cell, and run from Γ up to the wave that doubles the primitive cell. A point with * is interpolated, which is least sure for the lowest branches, and can make a real mode imaginary. At ζ = 0 the longitudinal modes have their shift for that direction. On a superlattice under 10 Å across, a low mode with * can be off by half or more, as one was in our test of HfVGe. The moments make some equivalent directions unlike. Each line is only one of those, and its indices don't say which.", "Wavevectors q are in the reciprocal axes of the conventional cell.", "The values leave out spin–orbit coupling.", "The remaining notes are on the crystal's structure and ground state.", "r²SCAN binds monovalent Cu in oxides too weakly against divalent Cu and the metal, by about 0.1 eV for each Cu atom in our test against measurement. So it makes Cu₂O unstable against CuO and Cu, though the real one is stable.", "r²SCAN can choose the wrong magnetic order, or give one to a crystal that really has none."], "caution": "The crystal's structure or ground state is in some doubt; see the notes after the results.", "structure": {"cell": {"a": 8.232, "b": 5.334, "c": 15.075, "beta": 89.92}, "sites": [["Sr", "4e", 0, 0.0612, 0.25], ["Cu", "4a", 0, 0, 0], ["Te", "8f", 0.1548, 0.5017, 0.089], ["O", "8f", 0.0473, 0.1896, 0.6057], ["O", "8f", 0.0317, 0.2918, 0.4229], ["O", "8f", 0.1995, 0.4281, 0.2054]], "relaxed_in": "r²SCAN", "starting_structure": "a calculated one from the Open Quantum Materials Database"}, "values": {"has_imaginary_modes": false, "highest_frequency_cm-1": 806, "optical_frequencies_at_gamma_cm-1": [48, 48, 54, 62, 69, 80, 90, 95, 99, 101, 108, 117, 118, 128, 128, 146, 150, 150, 153, 157, 180, 181, 184, 197, 209, 232, 238, 239, 247, 261, 266, 269, 275, 327, 334, 334, 335, 374, 377, 451, 451, 480, 481, 499, 521, 604, 606, 606, 613, 690, 701, 703, 705, 769, 799, 799, 804], "highest_longitudinal_frequency_at_gamma_cm-1": 805, "frequencies_at_zone_boundary_cm-1": {"q = (0, 0, 1/2)": [25, 25, 31, 31, 43, 43, 69, 69, 83, 83, 95, 95, 110, 110, 116, 116, 129, 129, 150, 150, 153, 153, 179, 179, 185, 185, 203, 203, 237, 237, 241, 241, 265, 265, 272, 272, 334, 334, 334, 334, 375, 375, 451, 451, 480, 480, 521, 521, 606, 606, 613, 613, 700, 700, 704, 704, 799, 799, 804, 804], "q = (1, 0, 0)": [41, 42, 59, 65, 73, 74, 82, 87, 94, 106, 106, 108, 111, 121, 125, 130, 130, 131, 134, 141, 142, 146, 148, 152, 163, 168, 190, 203, 225, 234, 239, 253, 264, 264, 276, 280, 327, 331, 352, 358, 385, 389, 465, 466, 469, 482, 503, 514, 627, 627, 632, 634, 710, 719, 726, 729, 771, 773, 782, 783], "q = (1, 0, 1/2)": [42, 43, 58, 58, 80, 80, 83, 83, 93, 93, 109, 109, 119, 119, 127, 127, 131, 131, 138, 138, 144, 144, 148, 148, 167, 167, 195, 195, 230, 230, 245, 245, 265, 265, 279, 279, 329, 329, 354, 354, 387, 387, 465, 465, 475, 475, 509, 509, 627, 627, 633, 633, 714, 714, 728, 728, 772, 772, 782, 782], "q = (1/2, 1/2, 0)": [50, 57, 60, 64, 67, 80, 84, 87, 88, 90, 99, 105, 108, 110, 121, 123, 133, 138, 142, 147, 163, 170, 183, 196, 199, 201, 208, 209, 210, 219, 223, 227, 230, 249, 266, 269, 313, 324, 346, 356, 406, 414, 448, 460, 461, 470, 499, 506, 614, 632, 651, 679, 696, 711, 713, 737, 775, 778, 779, 785], "q = (1/2, 1/2, 1/2)": [54, 54, 60, 63, 75, 76, 80, 81, 90, 93, 98, 102, 106, 113, 119, 130, 135, 137, 141, 145, 165, 169, 185, 197, 198, 202, 206, 208, 212, 218, 222, 224, 232, 249, 267, 269, 314, 323, 347, 355, 409, 412, 449, 460, 463, 467, 501, 504, 614, 632, 651, 679, 697, 707, 718, 736, 775, 778, 780, 784]}, "dispersion_cm-1": {"(ζ, 0, 0)": {"ζ = 0": [0, 0, 0, 48, 48, 54, 62, 69, 80, 90, 95, 99, 102, 108, 117, 118, 128, 137, 149, 150, 150, 157, 158, 181, 181, 184, 197, 209, 232, 238, 240, 247, 266, 266, 275, 289, 328, 334, 334, 335, 374, 377, 451, 465, 480, 481, 500, 521, 606, 606, 613, 626, 701, 703, 705, 729, 769, 799, 799, 804], "ζ = 1/2*": [26, 41, 50, 54, 57, 67, 69, 84, 84, 93, 96, 97, 103, 119, 122, 126, 132, 133, 137, 146, 146, 149, 153, 164, 172, 173, 197, 198, 231, 234, 242, 250, 264, 266, 277, 284, 327, 331, 344, 346, 381, 385, 460, 466, 474, 481, 502, 519, 612, 616, 627, 630, 701, 712, 723, 728, 770, 782, 790, 793], "ζ = 1": [41, 42, 59, 65, 73, 74, 82, 87, 94, 106, 106, 108, 111, 121, 125, 130, 130, 131, 134, 141, 142, 146, 148, 152, 163, 168, 190, 203, 225, 234, 239, 253, 264, 264, 276, 280, 327, 331, 352, 358, 385, 389, 465, 466, 469, 482, 503, 514, 627, 627, 632, 634, 710, 719, 726, 729, 771, 773, 782, 783]}, "(0, ζ, 0)": {"ζ = 0": [0, 0, 0, 48, 49, 54, 62, 69, 80, 90, 95, 101, 107, 108, 117, 118, 128, 129, 146, 150, 150, 153, 157, 180, 181, 185, 197, 215, 232, 238, 239, 247, 261, 269, 270, 275, 327, 334, 335, 352, 374, 377, 451, 451, 480, 481, 499, 521, 604, 606, 606, 671, 690, 703, 705, 739, 769, 799, 801, 804], "ζ = 1/2*": [51, 51, 63, 70, 72, 74, 77, 81, 86, 96, 102, 106, 111, 112, 120, 131, 131, 134, 137, 146, 164, 170, 189, 190, 201, 202, 204, 205, 213, 215, 216, 226, 237, 249, 265, 269, 311, 327, 345, 358, 406, 415, 452, 458, 461, 470, 499, 506, 630, 631, 657, 657, 699, 710, 719, 734, 772, 780, 782, 785], "ζ = 1": [41, 42, 59, 65, 73, 74, 82, 87, 94, 106, 106, 108, 111, 121, 125, 130, 130, 131, 134, 141, 142, 146, 148, 152, 163, 168, 190, 203, 225, 234, 239, 253, 264, 264, 276, 280, 327, 331, 352, 358, 385, 389, 465, 466, 469, 482, 503, 514, 627, 627, 632, 634, 710, 719, 726, 729, 771, 773, 782, 783]}, "(0, 0, ζ)": {"ζ = 0": [0, 0, 0, 48, 48, 55, 62, 69, 80, 90, 95, 99, 102, 108, 117, 118, 128, 129, 150, 150, 150, 157, 177, 181, 184, 187, 197, 209, 232, 238, 242, 247, 261, 266, 271, 275, 334, 334, 334, 335, 374, 377, 451, 452, 480, 481, 520, 521, 606, 606, 613, 613, 698, 701, 703, 705, 799, 799, 804, 804], "ζ = 1/4*": [12, 16, 22, 37, 45, 57, 64, 69, 80, 90, 92, 98, 104, 111, 115, 118, 128, 129, 150, 150, 151, 155, 177, 180, 184, 186, 199, 207, 234, 239, 241, 245, 263, 266, 271, 274, 333, 334, 334, 334, 374, 376, 451, 451, 480, 481, 520, 521, 606, 606, 613, 613, 699, 701, 703, 705, 799, 799, 804, 804], "ζ = 1/2": [25, 25, 31, 31, 43, 43, 69, 69, 83, 83, 95, 95, 110, 110, 116, 116, 129, 129, 150, 150, 153, 153, 179, 179, 185, 185, 203, 203, 237, 237, 241, 241, 265, 265, 272, 272, 334, 334, 334, 334, 375, 375, 451, 451, 480, 480, 521, 521, 606, 606, 613, 613, 700, 700, 704, 704, 799, 799, 804, 804]}}, "density_of_states": {"bin_width_cm-1": 50, "percent_of_modes": [3, 15, 16, 9, 11, 6, 5, 3, 2, 7, 3, 0, 5, 2, 6, 7, 0]}, "mean_frequency_cm-1": 314, "mean_frequency_by_element_cm-1": {"Sr": 118, "Cu": 210, "Te": 179, "O": 409}, "debye_temperature_of_the_mean_frequency_K": 602, "widest_gap_cm-1": 76, "branch_groups": [{"branches": 36, "range_cm-1": [0, 289], "kinetic_energy_percent": {"O": 41, "Te": 29, "Sr": 17, "Cu": 14}}, {"branches": 4, "range_cm-1": [311, 358], "kinetic_energy_percent": {"O": 93}}, {"branches": 2, "range_cm-1": [374, 416], "kinetic_energy_percent": {"O": 91}}, {"branches": 4, "range_cm-1": [448, 482], "kinetic_energy_percent": {"O": 86}}, {"branches": 2, "range_cm-1": [499, 527], "kinetic_energy_percent": {"O": 79, "Cu": 18}}, {"branches": 4, "range_cm-1": [603, 680], "kinetic_energy_percent": {"O": 90}}, {"branches": 4, "range_cm-1": [690, 739], "kinetic_energy_percent": {"O": 91}}, {"branches": 4, "range_cm-1": [769, 806], "kinetic_energy_percent": {"O": 90}}], "zero_point_energy_meV_per_atom": 58.4, "vibrational_free_energy_meV_per_atom": {"50 K": 58, "100 K": 55, "200 K": 41, "298 K": 19, "600 K": -87, "1000 K": -283}, "vibrational_entropy_J_per_K_mol_atoms": {"50 K": 3.0, "100 K": 8.6, "200 K": 18.1, "298 K": 25.5, "600 K": 40.7, "1000 K": 52.9}, "isochoric_heat_capacity_J_per_K_mol_atoms": {"50 K": 5.4, "100 K": 10.9, "200 K": 16.8, "298 K": 19.9, "600 K": 23.3, "1000 K": 24.3}, "isochoric_specific_heat_at_298_K_J_per_g_K": 0.396, "mean_on_site_force_constant_N_per_m": {"Sr": 84, "Cu": 228, "Te": 516, "O": 207}, "rms_displacement_along_one_axis_at_298_K_Å": {"Sr": 0.11, "Cu": 0.102, "Te": 0.101, "O": 0.124}, "rms_displacement_along_one_axis_at_0_K_Å": {"Sr": 0.044, "Cu": 0.044, "Te": 0.037, "O": 0.065}, "rms_displacement_by_axis_at_298_K_Å": {"Sr": {"a": 0.115, "b": 0.116, "c": 0.096}, "Cu": {"a": 0.12, "b": 0.086, "c": 0.099}, "Te": {"a": 0.108, "b": 0.093, "c": 0.1}, "O": {"a": 0.141, "b": 0.113, "c": 0.116}}}, "ground_state": {"method": "r²SCAN", "program": "dft", "energy_above_hull_meV_per_atom": 51, "magnetic_order": "antiferromagnetic"}, "notes_on_the_results": {"notes": ["The zone's boundary is listed only where a wave doubles the cell. The softest mode there has 51% of its kinetic energy on Te, 20% on O, 18% on Sr and 12% on Cu, and moves the atoms mostly along a.", "The forces are those of its calculated antiferromagnetic order at 0 K.", "The remaining notes are on the crystal's structure and ground state.", "The crystal lies 51 meV per atom above another structure of this formula, in space group P4_132.", "Without a U, the gap in r²SCAN of a compound with moments on an open d shell can be several times too narrow."]}, "run_times": {"this_property": ["r²SCAN single point, 288 runs (spin-polarised): from 30 s (40 atoms, 48 k-points) to 3.7 min (80 atoms, 24 k-points) on 16 vCPUs (AMD EPYC), summing to 7.7 h.", "PBEsol+U single point, 3 runs (40 atoms, spin-polarised): from 14 s (16 k-points) to 58 s (64 k-points) on 16 vCPUs (AMD EPYC), summing to 87 s.", "PBEsol+U search for the lowest filling of the orbitals (40 atoms, 6 k-points, spin-polarised, light settings): 40 s on 4 vCPUs (AMD EPYC).", "PBEsol+U relaxation (40 atoms, 16 k-points, spin-polarised, 7 steps): 35 s on 16 vCPUs (AMD EPYC).", "PBEsol+U single point with band energies, 2 runs (40 atoms, 64 k-points, spin-polarised): 85 s (bands at 55 k-points) and 97 s (bands at 73 k-points) on 16 vCPUs (AMD EPYC).", "PBEsol+U DFPT permittivity and Born charges with their ground state (40 atoms, 24 k-points, further k-points of its own for the field's response, spin-polarised): 7.8 min on 16 vCPUs (AMD EPYC).", "phonopy, phonon spectrum and thermal properties from given force constants (20 atoms): 8 s on 4 vCPUs (AMD EPYC).", "phonopy, phonon density of states from given force constants (20 atoms): 4 s on 4 vCPUs (AMD EPYC).", "phonopy, phonon dispersion from given force constants (20 atoms): 2 s on 4 vCPUs (AMD EPYC).", "Together these used 126 vCPU-hours."]}}